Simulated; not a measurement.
{"formula": "Y6Ag2C", "space_group": "P2_1/c", "property": "relaxed structure and formation energy", "method": {"name": "r²SCAN", "program": "dft", "known_error": "On alloys and other crystals with few anions or none in our tests, it missed measured formation enthalpies by 0.05 eV per atom and volumes by 1.5% on average. Its competing phases and elements may have used any of our builds. Put on one zero, their energies agreed within 0.13 meV per atom in nine of ten, but about one magnetic run in fifty ended in another state."}, "notes": ["A learned potential took the relaxation's first steps, and DFT finished it. No distortion of lower symmetry was looked for, except any that an order of spins or orbitals brings, so the crystal may be unstable against one.", "The hull is built from a list of measured and predicted phases of these elements, in the same method. Most of those were relaxed by a learned potential and then loosely by DFT, which in a few left the potential's cell as it was.", "In our tests the cohesive energies of 22 transition metals missed by 0.4 eV per atom on average, and a compound carries its elements' errors in proportion.", "The states at the Fermi level are averaged over about 0.1 eV.", "A label such as Y1 counts that element's sites, in the structure's order.", "The formation energy is relative to hcp Y (ferromagnetic in r²SCAN, unlike the real metal; the moments lower that metal by about 40 meV per Y atom), fcc Ag and graphite.", "Our list of phases has no other structure of this formula, so none was compared."], "values": {"formation_energy_eV_per_atom": -0.286, "energy_above_hull_meV_per_atom": 1, "cohesive_energy_eV_per_atom": 4.52, "band_gap_eV": 0.0, "states_at_fermi_level_per_eV_per_atom": 1.02, "unenhanced_sommerfeld_coefficient_mJ_per_K2_per_mol_of_atoms": 2.41, "density_g_per_cm3": 5.43, "volume_Å3_per_atom": 25.86, "magnetic_order": "none", "dimensions_of_bonding": 3, "is_polar": false, "nearest_neighbours_Å": {"Y–C": 2.44, "Y–Ag": 2.91}, "neighbours": {"Y1": "1 C at 2.44 Å, 2 Ag at 2.91 and 3.19 Å and 8 Y at 3.45 to 3.67 Å", "Y2": "1 C at 2.45 Å, 3 Ag (1 at 2.99, 1 at 3.14 and 1 at 3.53 Å) and 8 Y at 3.45 to 3.68 Å", "Y3": "1 C at 2.46 Å, 3 Ag (1 at 3.00, 1 at 3.11 and 1 at 3.54 Å) and 8 Y at 3.45 to 3.68 Å", "Ag": "8 Y at 2.91 to 3.54 Å", "C": "6 Y (2 at 2.44, 2 at 2.45 and 2 at 2.46 Å) [CY₆ octahedron]"}, "lowest_mixture_of_other_formulas": [{"formula": "Y2Ag", "space_group": "Pnma", "share_of_atoms": 0.667, "formation_energy_eV_per_atom": -0.221, "structure_is_by_analogy": true}, {"formula": "Y2C", "space_group": "R-3m", "share_of_atoms": 0.333, "formation_energy_eV_per_atom": -0.418, "structure_is_from": "the Materials Project"}], "energy_above_that_mixture_meV_per_atom": 1}, "structure": {"cell": {"a": 6.826, "b": 7.032, "c": 11.818, "beta": 124.86}, "sites": [["Y", "4e", 0.1441, 0.0144, 0.2424], ["Y", "4e", 0.2565, 0.7241, 0.0508], ["Y", "4e", 0.3286, 0.2108, 0.0506], ["Ag", "4e", 0.2699, 0.047, 0.7497], ["C", "2a", 0, 0, 0]], "relaxed_in": "r²SCAN", "before_relaxation": {"source": "a calculated one from the Alexandria database", "space_group": "P2_1/c", "cell": {"a": 6.842, "b": 7.043, "c": 11.851, "beta": 124.8}, "sites": [["Y", "4e", 0.1477, 0.0144, 0.2427], ["Y", "4e", 0.25, 0.7198, 0.0485], ["Y", "4e", 0.3312, 0.2061, 0.0482], ["Ag", "4e", 0.2701, 0.0523, 0.7498], ["C", "2a", 0, 0, 0]]}}, "notes_on_the_results": {"notes": ["No lower state came from starting with parallel or opposed spins."]}, "run_times": {"relaxation_and_ground_state": ["The learned potential PET-MAD, first guess at the structure, which DFT may not use (18 atoms): 15 s on 4 vCPUs (AMD EPYC).", "r²SCAN single point (18 atoms, 24 k-points, spin-polarised): 56 s on 4 vCPUs (AMD EPYC).", "r²SCAN single point, 19 runs (18 atoms): from 12 s (96 k-points, light settings) to 45 s (96 k-points, spin-polarised, light settings) on 16 vCPUs (AMD EPYC), summing to 11 min.", "r²SCAN relaxation (18 atoms, 90 k-points, 6 steps): 28 s on 16 vCPUs (AMD EPYC).", "r²SCAN single point with band energies (18 atoms, 96 k-points, bands at 164 k-points): 31 s on 16 vCPUs (AMD EPYC).", "Together these used 3.2 vCPU-hours."]}}